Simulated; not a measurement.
{"subject": "Diffusion of one Cl adatom on bare θ-TaN(0001), ending in Ta", "series": ["Adatoms on bare θ-TaN(0001), ending in Ta, in which the adatom changes", "Cl adatoms on bare faces of compounds and semiconductors, in which the substrate changes"], "substrate": "The cell has Ta₄₈N₃₆ and one adatom, in 10.15 × 10.15 Å at 120°, and is 24.1 Å high. The slab was cut from the bulk crystal, with 7 atomic layers, and Ta outermost on both sides. The lowest 3 are held at the bulk's places. Its lattice constants are r²SCAN+rVV10's. θ-TaN has the structure of WC, and isn't the usual hexagonal phase, ε. Barrier films are mostly cubic or amorphous. The clean slab was relaxed in each semilocal method, also from one random shake, which found nothing lower by over 0.02 eV.", "method": {"rev-vdW-DF2": "Plane-wave PAW in the DFT code, with a cutoff of 510 eV (the middle of a smooth one), 3 × 3 k-points centred on Γ, Gaussian smearing of 0.15 eV extrapolated to zero, and a dipole correction. Sites and saddles were run without spin, unless a test of each found a lower magnetic state. Each site and saddle is converged to 0.03 eV/Å on DFT's own forces, and each saddle's DFT curvature along its path is negative or nearly zero, unless a doubt says otherwise. Forces had an SCF tolerance of 1e-6 eV an atom, which is looser than the default. Each energy had the default, and the program's search for lower electronic states. In a magnetic slab that search keeps the order of the slab's moments.", "r²SCAN+rVV10": "Converged in the same way in the same cell, with a cutoff of 510 eV. rev-vdW-DF2's points didn't give its barriers, so it had a search of its own, from those paths.", "RPBE": "Converged in the same way in the same cell, with a cutoff of 510 eV. Its points began at rev-vdW-DF2's, and it had no search of its own for other sites or paths.", "search": "The learned potential PET-MAD-S v1.6.0 and then PET-OMat-S v1.0.0, corrected to this case's 26 rev-vdW-DF2 points, proposed the structures. From 6 unlike places it found 2 sites and traced 2 paths between sites. Exchange with the surface's atoms isn't covered. Every energy here is DFT's, but which sites a saddle joins, and the stability of each point in other directions, rest on that corrected potential.", "left_out": "The energies have no zero-point or thermal part, and no spin–orbit coupling. The cell is neutral, and the surface has no defects but those named."}, "known_errors": ["Against 87 measured barriers on flat faces, mostly of metals, r²SCAN+rVV10's median error is 26% (0.08 eV), more often too high than too low, which misses our mark of 20%. Between cases that share an adatom or a substrate and differ by over 0.1 eV, it has the right order in 169 of 186 pairs, with a mean error of 47% of the mean difference. The measurements have errors too, and those of different laboratories sometimes differ severalfold. Only 9 of them aren't on metals (Ge(001), Si(001), TiO2(110), graphene), and there the median error is 31% (0.09 eV), or 26% in PBEsol.", "Against 26 measured adsorption energies of metal atoms, nearly all on metals, r²SCAN+rVV10's median error is 26% (0.53 eV; always guessing the measured median gives 15%), and it binds too strongly in 21. That misses our mark of 10%.", "A harder search from other starts, begun on another potential, was made for 19 random cases of this sort (4 slower ones, on the less symmetric faces above all, had not ended, and may do worse). It changed 1 of 18 barriers by over 0.03 eV (+0.12 eV), and 3 more had a value in only one of the searches. Rearranged structures are only met by chance, and it met one over 0.1 eV below the usual search's lowest in 4 of those cases. In one its lowest site was 0.1 eV (3%) lower.", "Thicker or wider slabs of this sort weren't tried with an adatom."], "meanings": "An adsorption energy is from the clean slab and the free atom, and is negative where the atom binds. A barrier for hopping is the highest saddle on the lowest route that was found from the adatom's lowest site to a copy of it, less that site's energy. A structure counts as rearranged, and not as a site, if an atom of the slab has left its place, or if the adatom lies over 2 Å below where it would touch the slab from above (by covalent radii).", "doubts": ["Some of these results are doubtful; see the notes after them."], "energies_eV": {"barrier for hopping, in the easiest direction": {"rev-vdW-DF2": 0.42, "r²SCAN+rVV10": 0.5, "RPBE": 0.342}, "adsorption energy": {"rev-vdW-DF2": -5.072, "r²SCAN+rVV10": -5.283, "RPBE": -4.442}}, "agreement_between_methods": ["The barrier for hopping spans 0.158 eV among these 3 methods, or 38% of their mean size.", "The adsorption energy spans 0.841 eV among these 3 methods, or 17% of their mean size.", "They agree on the sign of each energy that more than one of them gives."], "rates_per_second": {"about": "At 25, 100, 250 and 400 °C, for crossing one copy of that saddle from the site that its barrier counts from, by transition-state theory with no tunnelling or recrossing. Every method takes rev-vdW-DF2's prefactors, which treat the adatom alone, on a held slab, as a quantum harmonic oscillator. The prefactors haven't been checked against measurements, and an error of 0.1 eV in a barrier changes a rate 49-fold at 25 °C and 5.6-fold at 400 °C.", "hopping, in the easiest direction": {"prefactor": "4.5e12, 4.5e12, 4.4e12, 4.4e12 (from vibrations of 4.9, 4.9 and 8.2 THz at the site, and 5.5 and 8.2 THz across the saddle)", "rev-vdW-DF2": "3.6e5, 9.5e6, 4.0e8, 3.2e9", "r²SCAN+rVV10": "1.6e4, 7.9e5, 6.7e7, 8.0e8", "RPBE": "7.4e6, 1.1e8, 2.2e9, 1.2e10", "fastest_over_slowest": "4.7e2, 1.4e2, 33, 15"}}, "routes_in_rev-vdW-DF2": {"barrier for hopping, in the easiest direction": "Routes of this height span the whole plane. On the corrected potential one of them has 2 moves, of 1.7 and 1.7 Å, and advances by (0.0, -2.9) Å."}, "sites_and_saddles_in_rev-vdW-DF2": {"lowest site": {"nearest_neighbours_A": "3 Ta at 2.53", "height_over_the_clean_slab's_outermost_atom_A": 1.83, "most_displaced_atom_of_the_slab": "Ta, by 0.06 Å", "adatom's_Bader_charge_e": -0.66, "adatom's_Hirshfeld_moment_muB": 0.0, "change_in_the_work_function_eV": -0.25, "atoms_around_the_adatom_A": "Cl 0.00 0.00 0.00; Ta 1.75 0.00 -1.83; Ta -0.88 -1.52 -1.83; Ta -0.88 1.52 -1.83; N 0.00 0.00 -3.26; Ta 1.70 -2.95 -1.84; Ta 1.70 2.95 -1.84; Ta -3.41 0.00 -1.84"}, "saddle of the hop": {"energy_over_the_lowest_site_eV": 0.42, "nearest_neighbours_A": "2 Ta at 2.48", "height_over_the_clean_slab's_outermost_atom_A": 1.99, "most_displaced_atom_of_the_slab": "Ta, by 0.06 Å", "adatom's_Bader_charge_e": -0.65, "adatom's_Hirshfeld_moment_muB": 0.0, "change_in_the_work_function_eV": -0.22, "adatom's_rough_share_of_the_motion_along_the_path": 0.95, "atoms_around_the_adatom_A": "Cl 0.00 0.00 0.00; Ta 0.22 1.50 -1.96; Ta 0.22 -1.51 -1.96; Ta -2.28 0.00 -1.97; Ta 2.85 0.00 -1.98; N 1.10 0.00 -3.44; N -1.44 1.47 -3.45; N -1.44 -1.47 -3.45"}, "other site 1": {"energy_over_the_lowest_site_eV": 0.306, "nearest_neighbours_A": "3 Ta at 2.57", "height_over_the_clean_slab's_outermost_atom_A": 1.96, "most_displaced_atom_of_the_slab": "Ta, by 0.04 Å", "adatom's_Bader_charge_e": -0.68, "adatom's_Hirshfeld_moment_muB": 0.0, "change_in_the_work_function_eV": -0.14, "atoms_around_the_adatom_A": "Cl 0.00 0.00 0.00; Ta -1.69 0.00 -1.94; Ta 0.84 -1.46 -1.94; Ta 0.84 1.46 -1.94; N 1.69 0.00 -3.42; N -0.85 -1.47 -3.42; N -0.85 1.47 -3.42; Ta -1.71 2.96 -1.97; Ta -1.71 -2.96 -1.97; Ta 3.42 0.00 -1.97"}}, "in_the_other_searches": {"r²SCAN+rVV10": {"lowest site": {"nearest_neighbours_A": "3 Ta at 2.52", "size_of_the_adatom's_moment_muB": 0.05}, "saddle of the easiest hop": {"nearest_neighbours_A": "2 Ta at 2.48, 1 Ta at 2.85", "size_of_the_adatom's_moment_muB": 0.0}}}, "clean_surface": {"work_function_eV": {"rev-vdW-DF2": 5.22, "r²SCAN+rVV10": 5.22, "RPBE": 4.92}, "top_layer's_d_band_centre_from_the_Fermi_level_eV": {"rev-vdW-DF2": {"Ta": 1.27}}, "largest_Hirshfeld_moment_of_an_atom_muB": {"rev-vdW-DF2": 0.0, "r²SCAN+rVV10": 0.32, "RPBE": 0.0}}, "free_atom": {"moment_muB": {"rev-vdW-DF2": 1.0, "r²SCAN+rVV10": 1.0, "RPBE": 1.0}}, "notes_on_the_results": {"doubts": ["For the clean slab, the program warned in r²SCAN+rVV10 that a lower magnetic order may exist.", "For the saddle of the hop and clean slab, the program warned in r²SCAN+rVV10 that it couldn't confirm the electronic state as the lowest.", "The clean slab is magnetic in r²SCAN+rVV10 (up to 0.32 μB on an atom), but not in rev-vdW-DF2 and RPBE. That magnetism may be an error of the functional, which its values then carry."]}, "run_times": ["r²SCAN+rVV10 relaxation of a clean slab (84 atoms): 3,736 s on 16 vCPUs (AMD EPYC).", "rev-vdW-DF2 relaxation of a clean slab, 2 runs (84 atoms): 76 to 416 s each on 16 vCPUs (AMD EPYC).", "search for sites and paths on the learned potential PET-MAD-S v1.6.0 (85 atoms): 121 s on 8 vCPUs (Intel Xeon).", "rev-vdW-DF2 single points that steer the search in the DFT code, 2 runs (85 atoms): 82 to 260 s each on 16 vCPUs (Intel Xeon, Intel Xeon 6975P-C).", "search for sites and paths on the learned potential PET-OMat-S v1.0.0, corrected to the DFT points so far, 5 runs (85 atoms): 115 to 189 s each on 8 vCPUs (AMD EPYC, Intel Xeon).", "rev-vdW-DF2 points that settle a minimum, and its search for lower states, in the DFT code, 2 runs (85 atoms): 772 to 887 s each on 16 vCPUs (AMD EPYC, Intel Xeon 6975P-C).", "rev-vdW-DF2 points that settle a saddle, and its search for lower states, in the DFT code (85 atoms): 639 s on 16 vCPUs (AMD EPYC).", "rev-vdW-DF2 single point of a clean slab, with the search for lower states, in the DFT code (84 atoms): 363 s on 16 vCPUs (AMD EPYC).", "rev-vdW-DF2 states of a free atom in the DFT code (1 atoms): 149 s on 8 vCPUs (AMD EPYC).", "rev-vdW-DF2 single points for the adatom's vibrations in the DFT code, 2 runs (85 atoms): 360 to 901 s each on 16 vCPUs (Intel Xeon, Intel Xeon 6975P-C).", "r²SCAN+rVV10 single point of a clean slab, with the search for lower states, in the DFT code (84 atoms): 2,567 s on 16 vCPUs (AMD EPYC).", "r²SCAN+rVV10 states of a free atom in the DFT code (1 atoms): 708 s on 8 vCPUs (Intel Xeon).", "r²SCAN+rVV10 points that settle a minimum, and its search for lower states, in the DFT code, 2 runs (85 atoms): 4,290 to 5,773 s each on 16 vCPUs (AMD EPYC, Intel Xeon 6975P-C).", "r²SCAN+rVV10 points that settle a saddle, and its search for lower states, in the DFT code, 2 runs (85 atoms): 1,861 to 12,549 s each on 16 vCPUs (AMD EPYC, Intel Xeon).", "RPBE relaxation of a clean slab, 2 runs (84 atoms): 134 to 441 s each on 16 vCPUs (AMD EPYC).", "RPBE single point of a clean slab, with the search for lower states, in the DFT code (84 atoms): 514 s on 16 vCPUs (AMD EPYC).", "RPBE states of a free atom in the DFT code (1 atoms): 71 s on 8 vCPUs (Intel Xeon).", "RPBE points that settle a minimum, and its search for lower states, in the DFT code, 2 runs (85 atoms): 696 to 1,424 s each on 16 vCPUs (AMD EPYC, Intel Xeon).", "RPBE points that settle a saddle, and its search for lower states, in the DFT code (85 atoms): 1,266 s on 16 vCPUs (Intel Xeon)."]}